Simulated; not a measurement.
{"formula": "ZrMn3B2", "space_group": "P6/mmm", "property": "relaxed structure and formation energy", "method": {"name": "r²SCAN", "program": "dft", "known_error": "On magnetic metals in our tests, it missed measured formation enthalpies by 0.08 eV per atom and volumes by 2% on average. Its competing phases and elements may have used any of our builds. Put on one zero, their energies agreed within 0.13 meV per atom in nine of ten, but about one magnetic run in fifty ended in another state."}, "notes": ["A learned potential took the relaxation's first steps, and DFT finished it. No distortion of lower symmetry was looked for, except any that an order of spins or orbitals brings, so the crystal may be unstable against one.", "The hull is built from a list of measured and predicted phases of these elements, in the same method. Most of those were relaxed by a learned potential and then loosely by DFT, which in a few left the potential's cell as it was.", "In our tests the cohesive energies of 22 transition metals missed by 0.4 eV per atom on average, and a compound carries its elements' errors in proportion.", "The states at the Fermi level are averaged over about 0.1 eV.", "r²SCAN can give a metal moments that are too large, or that the real one lacks, and can choose the wrong order."], "structure": {"cell": {"a": 5.027, "c": 3.117}, "sites": [["Zr", "1a", 0, 0, 0], ["Mn", "3g", 0.5, 0, 0.5], ["B", "2c", "1/3", "2/3", 0]], "relaxed_in": "r²SCAN", "before_relaxation": {"source": "a calculated one from the Alexandria database", "space_group": "P6/mmm", "cell": {"a": 4.995, "c": 3.104}, "sites": [["Zr", "1a", 0, 0, 0], ["Mn", "3g", 0.5, 0, 0.5], ["B", "2c", "1/3", "2/3", 0]]}}, "values": {"formation_energy_eV_per_atom": -0.379, "energy_above_hull_meV_per_atom": 152, "cohesive_energy_eV_per_atom": 5.01, "band_gap_eV": 0.0, "states_at_fermi_level_per_eV_per_atom": 0.42, "unenhanced_sommerfeld_coefficient_mJ_per_K2_per_mol_of_atoms": 1.0, "density_g_per_cm3": 6.76, "volume_Å3_per_atom": 11.37, "magnetic_order": "ferromagnetic", "kind_of_order_is_decided_in_this_method": true, "net_moment_μB_per_formula_unit": 5.74, "dimensions_of_bonding": 3, "is_polar": false, "nearest_neighbours_Å": {"Mn–B": 2.13, "Zr–B": 2.9}, "neighbours": {"Zr": "6 B at 2.90 Å, 12 Mn at 2.96 Å and 2 Zr at 3.12 Å", "Mn": "4 B at 2.13 Å, 4 Mn at 2.51 Å and 4 Zr at 2.96 Å", "B": "6 Mn at 2.13 Å and 3 Zr at 2.90 Å"}, "lowest_mixture_of_other_formulas": [{"formula": "ZrB2", "space_group": "P6/mmm", "share_of_atoms": 0.5, "formation_energy_eV_per_atom": -1.063, "structure_is_from": "the Materials Project"}, {"formula": "Mn", "share_of_atoms": 0.5}], "energy_above_that_mixture_meV_per_atom": 152}, "notes_on_the_results": {"notes": ["The formation energy is relative to ω-Zr (lower in r²SCAN than its usual form), antiferromagnetic δ-Mn (lower in r²SCAN than its usual form) and α-rhombohedral B.", "Another structure of this formula, one built by analogy in space group R-3m, lies 6 meV per atom below the crystal. That structure has a formation energy of −0.385 eV per atom and 11.2 Å³ per atom, and is listed with 18 atoms in its primitive cell. On its own mesh of k-points, that structure's gap is zero in r²SCAN.", "The relaxed crystal is itself among the listed phases, one built by analogy."]}, "run_times": {"relaxation_and_ground_state": ["The learned potential PET-OMat, first guess at the structure, which DFT may not use (6 atoms): 6 s on 4 vCPUs (AMD EPYC).", "r²SCAN single point, 6 runs (6 atoms, spin-polarised): from 15 s (539 k-points, light settings) to 24 s (528 k-points, light settings) on 4 vCPUs (Intel Xeon), summing to 2.0 min.", "r²SCAN relaxation, 5 runs (spin-polarised): from 9 s (6 atoms, 768 k-points, 6 steps) to 58 s (12 atoms, 384 k-points, 9 steps) on 16 vCPUs, summing to 1.9 min.", "r²SCAN single point, 17 runs: from 5 s (6 atoms, 539 k-points, light settings) to 67 s (12 atoms, 288 k-points, spin-polarised, light settings) on 4 vCPUs (Intel Xeon), summing to 6.5 min.", "r²SCAN single point, 4 runs (spin-polarised): from 8 s (12 atoms, 800 k-points) to 44 s (24 atoms, 400 k-points) on 16 vCPUs, summing to 77 s.", "r²SCAN single point with band energies (6 atoms, 1,600 k-points, bands at 255 k-points, spin-polarised): 9 s on 16 vCPUs (Intel Xeon).", "Together these used 87 vCPU-minutes."]}}